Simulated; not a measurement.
{"formula": "In4As3Te", "space_group": "I-42m", "property": "electric field gradients and quadrupole couplings", "method": {"name": "r²SCAN+rVV10", "program": "dft", "known_error": "In our tests on 74 crystals, 83 quadrupole couplings of various elements lay typically 10% from the measured ones, and within 25% four times in five, though small ones can be far off."}, "notes": ["The gradients are for atoms at rest. Vzz is the tensor's principal value of largest size. A coupling is the size of eQVzz/h, for the isotope's tabulated quadrupole moment Q (Stone, IAEA, INDC(NDS)-0833, 2021). A site's number counts its element's sites in the structure's order.", "Spin–orbit coupling is left out, which can move the gradients at and beside In and Te. In our tests it moved some heavy elements' by next to nothing, and Bi's in Bi₂Se₃ by over half."], "caution": "Some of these results are doubtful; see the notes after them.", "structure": {"cell": {"a": 6.282, "c": 12.569}, "sites": [["In", "8i", 0.2311, 0.2311, 0.134], ["As", "2a", 0, 0, 0], ["As", "4d", 0, 0.5, 0.25], ["Te", "2b", 0, 0, 0.5]], "relaxed_in": "r²SCAN+rVV10", "starting_structure": "a calculated one from the Alexandria database"}, "values": {"sites": {"In": {"Vzz_1e21_V_per_m2": 11.1, "asymmetry": 0.01, "isotope": "115In", "quadrupole_coupling_size_MHz": 207, "highest_NQR_line_MHz": 34.6}, "As1": {"Vzz_1e21_V_per_m2": 2.52, "asymmetry": 0.0, "Vzz_axis": "along c", "isotope": "75As", "quadrupole_coupling_size_MHz": 18.9, "highest_NQR_line_MHz": 9.46}, "As2": {"Vzz_1e21_V_per_m2": -1.54, "asymmetry": 0.0, "Vzz_axis": "along c", "isotope": "75As", "quadrupole_coupling_size_MHz": 11.6, "highest_NQR_line_MHz": 5.78}, "Te": {"Vzz_1e21_V_per_m2": null}}}, "ground_state": {"method": "r²SCAN+rVV10", "program": "dft", "energy_above_hull_meV_per_atom": 109, "magnetic_order": "none"}, "notes_on_the_results": {"notes": ["In 10²¹ V/m², Vzz comes out as +0.48 (asymmetry 0.00) at Te. That isn't given as a value, since it changes much with the k-points.", "By Löwdin's projections, As1's p orbital along the axis of Vzz holds 1.20 electrons, and the two across it 1.24 each on average; As2's p orbital along the axis of Vzz holds 1.24 electrons, and the two across it 1.22 each on average. These counts move charge from anions to cations, so they compare only between sites with like neighbours, and to about 0.03 electron. In our tests an imbalance of under 0.2 electron followed the gradient poorly.", "At In, a coarser mesh of k-points may change the gradient by up to a quarter, or by 0.04 × 10²¹ V/m² where it is small."]}, "run_times": {"this_property": ["r²SCAN+rVV10 single point with electric field gradients, 2 runs (8 atoms): 14 s (800 k-points) and 20 s (1,600 k-points) on 16 vCPUs (AMD EPYC).", "r²SCAN+rVV10 single point (8 atoms, 392 k-points): 34 s on 4 vCPUs (AMD EPYC).", "Together these used 11 vCPU-minutes."]}}